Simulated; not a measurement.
{"formula": "YAgPb", "space_group": "P-62m", "property": "relaxed structure and formation energy", "method": {"name": "r²SCAN", "program": "our DFT code", "known_error": "On alloys and other crystals with few anions or none in our tests, it missed measured formation enthalpies by 0.05 eV per atom and volumes by 1.5% on average. Its competing phases and elements may have used one too. Put on one zero, their energies agreed within 0.13 meV per atom in nine of ten, but about one magnetic run in fifty ended in another state."}, "notes": ["A learned potential took the relaxation's first steps, and DFT finished it. No distortion of lower symmetry was looked for, except any that an order of spins or orbitals brings, so the crystal may be unstable against one.", "The hull is built from a list of measured and predicted phases of these elements, in the same method. Most of those were relaxed by a learned potential and then loosely by DFT, which in a few left the potential's cell as it was.", "In our tests the cohesive energies of 22 transition metals missed by 0.4 eV per atom on average, and a compound carries its elements' errors in proportion.", "Without spin–orbit coupling, which lowers free atoms of Tl, Pb, Bi and Po, the cohesive energy is too high.", "The states at the Fermi level are averaged over about 0.1 eV.", "A label such as Pb1 counts that element's sites, in the structure's order.", "The formation energy is relative to hcp Y (ferromagnetic in r²SCAN, unlike the real metal; the moments lower it by about 40 meV per atom), fcc Ag and fcc Pb.", "A real form can lie above another if it is made at high pressure or temperature. DFT can also misrank two forms, as r²SCAN puts rutile above anatase, and hcp Co above bcc."], "values": {"formation_energy_eV_per_atom": -0.502, "energy_above_hull_meV_per_atom": 20, "cohesive_energy_eV_per_atom": 3.77, "band_gap_eV": 0.0, "states_at_fermi_level_per_eV_per_atom": 0.13, "unenhanced_sommerfeld_coefficient_mJ_per_K2_per_mol_of_atoms": 0.31, "density_g_per_cm3": 9.09, "volume_Å3_per_atom": 24.6, "magnetic_order": "none", "formation_energy_with_spin_orbit_eV_per_atom": -0.515, "band_gap_with_spin_orbit_eV": 0.0, "states_at_fermi_level_with_spin_orbit_per_eV_per_atom": 0.13, "dimensions_of_bonding": 3, "is_polar": false, "nearest_neighbours_Å": {"Ag–Pb": 2.89, "Y–Pb": 3.18}, "neighbours": {"Y": "5 Pb (4 at 3.18 and 1 at 3.19 Å), 6 Ag (2 at 3.35 and 4 at 3.58 Å) and 4 Y at 3.89 Å", "Ag": "4 Pb (2 at 2.89 and 2 at 2.93 Å), 2 Ag at 3.22 Å and 6 Y (2 at 3.35 and 4 at 3.58 Å)", "Pb1": "6 Ag at 2.93 Å and 3 Y at 3.19 Å", "Pb2": "3 Ag at 2.89 Å and 6 Y at 3.18 Å"}, "lowest_mixture_of_other_formulas": [{"formula": "Y5Pb4", "space_group": "Pnma", "share_of_atoms": 0.5, "formation_energy_eV_per_atom": -0.76, "structure_is_from": "the Materials Project"}, {"formula": "Ag", "share_of_atoms": 0.333}, {"formula": "YPb2", "space_group": "Cmcm", "share_of_atoms": 0.167, "formation_energy_eV_per_atom": -0.511, "structure_is_from": "the Materials Project"}], "energy_above_that_mixture_meV_per_atom": -37}, "structure": {"cell": {"a": 7.527, "c": 4.513}, "sites": [["Y", "3f", 0.4241, 0, 0], ["Ag", "3g", 0.7527, 0, 0.5], ["Pb", "1a", 0, 0, 0], ["Pb", "2d", "1/3", "2/3", 0.5]], "relaxed_in": "r²SCAN", "before_relaxation": {"source": "a calculated one from the Materials Project", "space_group": "P-62m", "cell": {"a": 7.522, "c": 4.523}, "sites": [["Y", "3f", 0.4253, 0, 0], ["Ag", "3g", 0.7538, 0, 0.5], ["Pb", "1a", 0, 0, 0], ["Pb", "2d", "1/3", "2/3", 0.5]]}}, "notes_on_the_results": {"notes": ["The values with spin–orbit coupling rest on a further run, with no atom moved. All the others leave it out. In our tests on six compounds, our DFT code and VASP differed by 0.01 eV per atom on average in the coupling's effect on the formation energy. The coupling's change in the states at the Fermi level is only rough, above all near a band's edge, since its tetrahedra aren't corrected for the bands' curvature.", "The crystal lies 20 meV per atom above another structure of this formula, one built by analogy with a form of TbAgPb, in space group P6_3mc. That structure has a formation energy of −0.522 eV per atom and 24.8 Å³ per atom, and is listed with 6 atoms in its primitive cell. On its own mesh of k-points, that structure's gap is zero in r²SCAN.", "The relaxed crystal is itself among the listed phases, one from the Materials Project, and the Materials Project or the COD lists a sample in its space group.", "No lower state came from starting with parallel spins.", "It has no gap, as the valence and conduction bands overlap, by at least 0.31 eV.", "With spin–orbit coupling it has no gap, as the valence and conduction bands overlap by at least 0.52 eV. Without it there is none, as they overlap by at least 0.31 eV. The two overlaps come from different k-points, so a change in them needn't all be the coupling's."]}, "run_times": {"relaxation_and_ground_state": ["Our DFT code, r²SCAN single point, 5 runs (9 atoms): from 15 s (200 k-points, light settings) to 37 s (200 k-points, spin-polarised, light settings) on 4 vCPUs, summing to 2.1 min.", "Our DFT code, r²SCAN relaxation (9 atoms, 200 k-points, 4 steps): 17 s on 4 vCPUs (Intel Xeon).", "Our DFT code, r²SCAN single point with band energies, 2 runs (9 atoms, 243 k-points): 14 s (bands at 116 k-points) and 20 s (bands at 307 k-points) on 16 vCPUs (AMD EPYC).", "Our DFT code, r²SCAN single point with band energies, 2 runs (9 atoms, 243 k-points): 15 s (bands at 17 k-points) and 23 s (bands at 14 k-points) on 4 vCPUs.", "Our DFT code, r²SCAN single point with density of states (9 atoms, 112 k-points, 896-point k-mesh for the density of states): 41 s on 4 vCPUs (Intel Xeon).", "Our DFT code, r²SCAN+SOC single point with density of states (9 atoms, 112 k-points, 896-point k-mesh for the density of states): 33 s on 16 vCPUs (AMD EPYC).", "Our DFT code, r²SCAN+SOC single point with band energies (9 atoms, 112 k-points, bands at 10 k-points): 17 s on 16 vCPUs (AMD EPYC).", "Together these used 37 vCPU-minutes."]}}